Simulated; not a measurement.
{"subject": "A step of wet etching: the Si–Si bond of Si(AsH₂)(SiH₃)(OH)–SiH₃, attacked in water by HO₂⁻, as an oxidant, with 3 further water molecules", "context": "The cluster is a free molecule that stands for one site of silicon with arsenic, with no lattice to hold it. The etchant is met in the SC-1 clean. Clusters and etchants are crossed systematically, so this needn't be a workable etch, and one step's rate isn't a film's etch rate.", "cluster_smiles": "O[Si:1]([SiH3])([AsH2])[SiH3:2]", "etchant_smiles": "[O-:3][OH:4]", "numbered_atoms": "1 is the centre, 2 leaves it, and 3 or an atom like it attacks, and parts from 4. Protons on N, O, S and halogens are free to move, so the names are of the starting forms.", "total_charge": -1, "method": {"search": "A learned potential (OrbMol-v2), with a correction for the solvent that we fitted to DFT, searched at random for the complexes, intermediates and saddles, with protons passing directly or by way of the other molecules. It kept only paths on which the named etchant breaks the named bond, though a water may bind the centre too, and which leave the cluster's other bonds whole. So an attack by another of the molecules, on another bond or on a capping group may be faster. Most of that search ran on a quicker network that we taught to copy the potential, which then refined the lowest. All structures are closed shells, so no path by way of radicals, or of the solid's own electrons and holes, was searched.", "structures_and_vibrations": "B3LYP-D4 in PySCF, in a C-PCM continuum of water with SMD's radii (but at least 2 Å for metals), then converged the lowest candidates, followed each saddle downhill to both its ends by relaxations in short steps, and gave the vibrations, by differences of its forces. Its basis is def2-SVP on H to F, and def2-TZVP on heavier atoms without the main groups' f functions, with diffuse functions on N, chalcogens and halogens. Every structure, vibration and energy here is from DFT or beyond. ", "energies": "Final energies are single points by PySCF, in the def2-TZVPD basis with density fitting, in SMD's continuum of water at 25 °C, with SMD18's radii for Br and I and at least 2 Å for each metal. Elements past Kr have def2's scalar-relativistic core potentials, and there is no other relativity, no spin–orbit coupling and no counterpoise correction. The second continuum is C-PCM, with 1.2 times the van der Waals radii (1.32 Å for H, and at least 2.4 Å for metals) and no surface tensions. The values in a vacuum are on the same structures. There most ions with two or more negative charges don't bind their last electrons, which only the basis holds in. CCSD(T) is a composite estimate of its basis limit in a vacuum, with ωB97M-V's solvation energy added: Hartree–Fock in quadruple zeta, MP2's correlation extrapolated from triple and quadruple zeta (both by PySCF), and Psi4's DLPNO-CCSD(T) less its local MP2 in triple zeta, with its normal cut-offs, but for a tight one on pairs and looser ones on triples. The bases are jun-cc-pV(n+d)Z for H, B to F and Al to Cl, cc-pwCVnZ for the d block, and aug-cc-pwCVnZ less its highest diffuse shell for the heavier p block, with core potentials from Cu on. The d block's outer cores and the heavier p block's d shells are correlated, and other cores are frozen. On 14 small reactions of ours, the local approximation was 0.014 eV (0.6% of their mean size) from canonical CCSD(T) on average, and at most 0.04 eV (3%), and bound every complex a little too weakly.", "charges_and_bond_orders": "Charges, Wiberg's bond orders (both in intrinsic atomic orbitals) and frontier levels are ωB97M-V's in SMD. Atoms are numbered by their lines in that point's own structure, and angles are in degrees.", "free_energies": "A free energy adds to each method's energy the zero-point and thermal terms of a rigid rotor and harmonic oscillator, with Grimme's free-rotor entropy for soft modes, at 1 mol/L. Each state is the lowest arrangement that was found for it, with no symmetry number or entropy of conformers, so values are for one bond. Changes of conformer and of hydrogen bonds, the moves of protons away from an intermediate's centre or within the reactants' and products' complexes, and a metal's uptake of water are all taken to be fast.", "barriers_and_rates": "The barrier is the largest rise in free energy along the path, from the separate reactants, their complex, or any intermediate that is reached before that rise's top. B3LYP-D4, with estimated thermal terms, judges which minima off the path are so reached. But where such a minimum seemed deep enough to raise the barrier, and its way in lay within about 30 kJ/mol of that top, ωB97M-V at 25 °C settles it for all methods. Every method's barrier is along the path that is lowest by ωB97M-V, which needn't be its own lowest. Rates are Eyring's, with no tunnelling or recrossing. The continuum is that of pure water at 25 °C at every temperature, which is a rough stand-in for a hot or concentrated bath, and its own entropy is counted in the energy. Bringing molecules together costs a gas's entropy here, so a barrier from the separate reactants probably grows too fast with temperature, by roughly 15 kJ/mol in 100 K, and these rates give no reliable activation energy."}, "known_errors": "These calculations missed their check against measurements, in every method. On 31 measured rates of molecules in water, ωB97M-V's barriers are 13 kJ/mol (17%) off on average, which is over a hundredfold in rate. It orders 49 of 53 clearly different pairs of molecules' rates rightly, but its differences are about as far off as the measured ones are large. Against 19 etch rates of Si, Ge and their compounds, each taken as one site's barrier, it's 27 kJ/mol (30%) off, and orders only 16 of 21 clear pairs rightly, so it doesn't predict selectivities. Its 22 activation energies are 30 kJ/mol (51%) too low on average. No molecule tested an oxidation, fluoride's attack on Si, or any bond of Si or Ge but Si–O, and nothing tested HfO₂, ZrO₂, a low-k film or any III–V compound but AlN. For Si–Si and Si–H bonds, ωB97M-V's barriers are 4 kJ/mol (5%) off on average against five etch rates of silicon, in baths with no oxidant. In our oxidations by peroxides, ωB97M-V is on average 14 kJ/mol (about 12% of the barrier) above CCSD(T) at 100 highest saddles whose O–O is over 1.7 Å, by up to 49, but on average level with it at 292 shorter ones. So a barrier with a long O–O is probably too high, and its choice between two mechanisms with unlike O–O lengths is unreliable. The products' complex is the lowest oxidised form that was found, which may lie further steps beyond the last saddle. In our own tests, three new searches in place of the one, with an earlier and less thorough way of following them up, moved 102 barriers by 4 kJ/mol (6%) on average, 13 of them by over 10, and by at most 26. Converging and vibrating the structures again in a triple-zeta basis on every atom moved 21 smaller cases' barriers by 1.2 kJ/mol (1.4%) on average, and by at most 4. The forces leave out the grid's response. Adding it, on a finer grid, moved 34 structures' free energies by 0.3 kJ/mol on average (0.4% of a typical barrier), and by at most 3.", "separate_reactants": {"about": "The zero of every level is the cluster alone at 1 mol/L, and the etchant together with its waters at 1 mol/L, each in the continuum. The etchant's waters are arranged as in a further search, for forms with fewer hydrogen bonds, whose softer vibrations lower the free energy. ", "cluster": {"centre": "Si2", "centre's_charge": 0.63, "centre's_neighbours": [{"atoms": "Si2–Si4", "group": "SiH₃, which leaves", "length_ang": 2.354, "bond_order": 0.95, "charge": 0.35}, {"atoms": "Si2–O1", "group": "OH", "length_ang": 1.679, "bond_order": 0.74, "charge": -0.9, "hydrogen_bonds_accepted": 0, "angle_from_the_leaving_atom": 111}, {"atoms": "Si2–Si3", "group": "SiH₃", "length_ang": 2.343, "bond_order": 0.96, "charge": 0.38, "angle_from_the_leaving_atom": 112}, {"atoms": "Si2–As5", "group": "AsH₂", "length_ang": 2.394, "bond_order": 0.95, "charge": -0.07, "angle_from_the_leaving_atom": 107}], "highest_filled_eV": -8.806, "lowest_empty_eV": 0.796}, "etchant_with_its_waters": {"molecules": "HO₂⁻ + 3 H₂O", "highest_filled_eV": -8.871, "imaginary_modes_counted_as_real_per_cm": ["54i"]}}, "mechanism": "oxidation in several steps", "lowest_path_found": [{"point": "the reactants' complex", "molecules": "AsSi₃H₈O⁻ + H₂O₂ + 3 H₂O", "free_energy_at_25_C_kJ_per_mol": {"ωB97M-V": 1.4, "PBE0-D3(BJ)": -3.9, "r²SCAN-D4": -5.9, "LC-ωPBE-D3(BJ)": 2.2, "ωB97M-V in C-PCM": -3.6}, "energy_without_thermal_terms_by_ωB97M-V_kJ_per_mol": -72.9, "centre": "Si2", "centre's_charge": 0.68, "centre's_neighbours": [{"atoms": "Si2–Si5", "group": "SiH₃, which leaves", "length_ang": 2.356, "bond_order": 0.93, "charge": 0.32}, {"atoms": "Si2–O1", "group": "O", "length_ang": 1.621, "bond_order": 0.89, "charge": -1.01, "hydrogen_bonds_accepted": 3, "angle_from_the_leaving_atom": 112}, {"atoms": "Si2–Si3", "group": "SiH₃", "length_ang": 2.359, "bond_order": 0.93, "charge": 0.32, "angle_from_the_leaving_atom": 108}, {"atoms": "Si2–As4", "group": "AsH₂", "length_ang": 2.41, "bond_order": 0.9, "charge": -0.12, "angle_from_the_leaving_atom": 107}]}, {"point": "saddle 1", "what": "Between the two ends of its descents, Si2–O6 forms.", "unstable_mode_per_cm": "73i", "that_mode_mostly_changes": ["Si2–O6"], "free_energy_at_25_C_kJ_per_mol": {"ωB97M-V": 32.3, "PBE0-D3(BJ)": 38.2, "r²SCAN-D4": 31.0, "LC-ωPBE-D3(BJ)": 39.6, "ωB97M-V in C-PCM": 24.0}, "energy_without_thermal_terms_by_ωB97M-V_kJ_per_mol": -46.8, "centre": "Si2", "centre's_charge": 0.69, "centre's_neighbours": [{"atoms": "Si2–Si5", "group": "SiH₃, which leaves", "length_ang": 2.341, "bond_order": 0.95, "charge": 0.36}, {"atoms": "Si2–O1", "group": "OH", "length_ang": 1.684, "bond_order": 0.72, "charge": -0.89, "hydrogen_bonds_accepted": 1, "angle_from_the_leaving_atom": 116}, {"atoms": "Si2–Si3", "group": "SiH₃", "length_ang": 2.345, "bond_order": 0.94, "charge": 0.34, "angle_from_the_leaving_atom": 113}, {"atoms": "Si2–As4", "group": "AsH₂", "length_ang": 2.435, "bond_order": 0.85, "charge": -0.16, "angle_from_the_leaving_atom": 104}, {"atoms": "Si2–O6", "group": "O(O)", "length_ang": 2.423, "bond_order": 0.15, "charge": -0.54, "hydrogen_bonds_accepted": 2, "angle_from_the_leaving_atom": 77}]}, {"point": "intermediate 1", "what": "an adduct", "molecules": "AsSi₃H₁₀O₃⁻ + 3 H₂O", "free_energy_at_25_C_kJ_per_mol": {"ωB97M-V": 6.4, "PBE0-D3(BJ)": 11.8, "r²SCAN-D4": 2.0, "LC-ωPBE-D3(BJ)": 21.0, "ωB97M-V in C-PCM": -9.2}, "energy_without_thermal_terms_by_ωB97M-V_kJ_per_mol": -72.9, "centre": "Si2", "centre's_charge": 0.88, "centre's_neighbours": [{"atoms": "Si2–Si5", "group": "SiH₃, which leaves", "length_ang": 2.354, "bond_order": 0.91, "charge": 0.32}, {"atoms": "Si2–O1", "group": "OH", "length_ang": 1.706, "bond_order": 0.67, "charge": -0.86, "hydrogen_bonds_accepted": 1, "angle_from_the_leaving_atom": 123}, {"atoms": "Si2–Si3", "group": "SiH₃", "length_ang": 2.348, "bond_order": 0.92, "charge": 0.32, "angle_from_the_leaving_atom": 119}, {"atoms": "Si2–As4", "group": "AsH₂", "length_ang": 2.715, "bond_order": 0.54, "charge": -0.41, "angle_from_the_leaving_atom": 84}, {"atoms": "Si2–O6", "group": "O(O)", "length_ang": 1.79, "bond_order": 0.51, "charge": -0.56, "hydrogen_bonds_accepted": 1, "angle_from_the_leaving_atom": 89}]}, {"point": "saddle 2", "what": "Between the two ends of its descents, Si5–O6 forms, Si2–Si5 breaks, O6–O7 breaks and H11 moves from O1 to O7.", "unstable_mode_per_cm": "338i", "that_mode_mostly_changes": ["O6–O7", "Si5–O6"], "free_energy_at_25_C_kJ_per_mol": {"ωB97M-V": 31.1, "PBE0-D3(BJ)": 26.7, "r²SCAN-D4": 2.4, "LC-ωPBE-D3(BJ)": 52.7, "ωB97M-V in C-PCM": 19.0}, "energy_without_thermal_terms_by_ωB97M-V_kJ_per_mol": -45.6, "centre": "Si2", "centre's_charge": 0.87, "centre's_neighbours": [{"atoms": "Si2–Si5", "group": "SiH₃, which leaves", "length_ang": 2.476, "bond_order": 0.7, "charge": 0.28}, {"atoms": "Si2–O1", "group": "OH", "length_ang": 1.732, "bond_order": 0.6, "charge": -0.9, "hydrogen_bonds_accepted": 1, "angle_from_the_leaving_atom": 154}, {"atoms": "Si2–Si3", "group": "SiH₃", "length_ang": 2.348, "bond_order": 0.92, "charge": 0.3, "angle_from_the_leaving_atom": 99}, {"atoms": "Si2–As4", "group": "AsH₂", "length_ang": 2.459, "bond_order": 0.8, "charge": -0.19, "angle_from_the_leaving_atom": 91}, {"atoms": "Si2–O6", "group": "O(O)", "length_ang": 1.764, "bond_order": 0.58, "charge": -0.56, "hydrogen_bonds_accepted": 1, "angle_from_the_leaving_atom": 71}], "other_changing_bonds": [{"atoms": "Si5–O6", "length_ang": 2.52, "bond_order": 0.14}, {"atoms": "O6–O7", "length_ang": 1.592, "bond_order": 0.84}]}, {"point": "the products' complex", "molecules": "AsSi₃H₈O₂⁻ + 4 H₂O", "free_energy_at_25_C_kJ_per_mol": {"ωB97M-V": -524.9, "PBE0-D3(BJ)": -500.5, "r²SCAN-D4": -516.2, "LC-ωPBE-D3(BJ)": -512.2, "ωB97M-V in C-PCM": -532.8}, "energy_without_thermal_terms_by_ωB97M-V_kJ_per_mol": -596.9, "centre": "Si2", "centre's_charge": 1.18, "centre's_neighbours": [{"atoms": "Si2–Si5", "group": "SiH₃(O), which leaves", "length_ang": 3.136, "bond_order": 0, "charge": 1.02}, {"atoms": "Si2–O1", "group": "O", "length_ang": 1.603, "bond_order": 0.93, "charge": -1.02, "hydrogen_bonds_accepted": 3}, {"atoms": "Si2–Si3", "group": "SiH₃", "length_ang": 2.352, "bond_order": 0.9, "charge": 0.3}, {"atoms": "Si2–As4", "group": "AsH₂", "length_ang": 2.397, "bond_order": 0.86, "charge": -0.17}, {"atoms": "Si2–O6", "group": "O(Si)", "length_ang": 1.667, "bond_order": 0.68, "charge": -1.02, "hydrogen_bonds_accepted": 0}]}], "barrier": {"at_25_C_kJ_per_mol": {"ωB97M-V": 32.3, "PBE0-D3(BJ)": 42.2, "r²SCAN-D4": 36.9, "LC-ωPBE-D3(BJ)": 52.7, "ωB97M-V in C-PCM": 28.3}, "range_over_the_methods_kJ_per_mol": 24.4, "that_range_as_percent_of_ωB97M-V's_barrier": 75, "by_ωB97M-V_it_runs": "from the separate reactants to saddle 1", "its_parts_by_ωB97M-V_kJ_per_mol": {"energy_in_a_vacuum": -130.9, "the_continuum": 84.1, "zero_point_energy": 15.9, "thermal_enthalpy": -5.0, "minus_T_times_entropy": 68.2}, "the_same_rise_by_the_structures'_B3LYP-D4_kJ_per_mol": 45.2}, "rates": [{"celsius": 25, "barrier_by_ωB97M-V_kJ_per_mol": 32.3, "log10_of_the_rate_per_second_with_1_mol_per_L_of_etchant": {"ωB97M-V": 7.1, "PBE0-D3(BJ)": 5.4, "r²SCAN-D4": 6.3, "LC-ωPBE-D3(BJ)": 3.6, "ωB97M-V in C-PCM": 7.8}, "log10_of_the_dilute_rate_constant_from_the_separate_reactants_by_ωB97M-V_L_per_mol_s": 7.1}, {"celsius": 80, "barrier_by_ωB97M-V_kJ_per_mol": 44.4, "log10_of_the_rate_per_second_with_1_mol_per_L_of_etchant": {"ωB97M-V": 6.3, "PBE0-D3(BJ)": 5.4, "r²SCAN-D4": 6.5, "LC-ωPBE-D3(BJ)": 3.3, "ωB97M-V in C-PCM": 7.5}}], "net_reaction": {"about": "That bond's reaction with the neutral reagent, between separate molecules in the continuum with no explicit water, each at 1 mol/L but for water, which is pure. The path's own products may differ from these, as by taking up water. Against eight measured equilibria, ωB97M-V's net reactions are 28 kJ/mol (109%) too favourable for the four in which HF replaces a borate's OH, and 6 (47%) off on average for the rest.", "smiles": "OO + O[Si]([SiH3])([SiH3])[AsH2] >> O + O[Si]([SiH3])([AsH2])O[SiH3]", "free_energy_at_25_C_kJ_per_mol": {"ωB97M-V": -522.8, "PBE0-D3(BJ)": -494.9, "r²SCAN-D4": -509.8, "LC-ωPBE-D3(BJ)": -511.7, "CCSD(T)": -531.1, "ωB97M-V in C-PCM": -525.1}, "energy_without_thermal_terms_by_ωB97M-V_kJ_per_mol": -540.4}, "other_saddles_or_held_points": {"about": "These are the structures' own B3LYP-D4 energies, with no thermal terms, above the reactants' complex. None is on the paths above.", "list": [{"between": ["the reactants' complex", "an intermediate with the bond whole"], "is_a_saddle": true, "energy_kJ_per_mol": 44.4, "changing_bonds_ang": ["Si–O 2.63"]}, {"between": ["intermediate 1", "an intermediate with the bond whole"], "is_a_saddle": true, "energy_kJ_per_mol": 59.2, "changing_bonds_ang": ["Si–O 2.96", "Si–O 2.21"]}, {"between": ["the products' complex", "an intermediate with the bond whole"], "is_a_saddle": true, "energy_kJ_per_mol": 64.9, "changing_bonds_ang": ["Si–Si 2.45", "Si–O 2.56", "O–O 1.63"]}]}, "starts_in_the_search": 9145, "series": ["Si(SiH₃)(OH)R–SiH₃, in which what changes is the group R on the centre", "Si(AsH₂)(SiH₃)(OH)–SiH₃ with each etchant"], "structures_ang": {"the separate cluster": ["O -0.604 0.955 -1.880", "Si -0.245 0.075 -0.496", "Si -0.533 1.563 1.290", "Si 1.954 -0.762 -0.576", "As -1.723 -1.800 -0.321", "H -0.540 0.503 -2.735", "H 0.369 2.744 1.198", "H -0.238 0.842 2.557", "H -1.940 2.046 1.335", "H 2.278 -1.454 0.701", "H 2.108 -1.738 -1.690", "H 2.938 0.335 -0.781", "H -1.033 -2.283 0.953", "H -2.791 -1.025 0.446"], "the reactants' complex": ["O 0.162 -0.916 0.268", "Si -0.849 0.247 -0.236", "Si -2.406 0.900 1.411", "As 0.363 2.252 -0.801", "Si -2.053 -0.406 -2.152", "O 1.353 0.585 2.839", "O 1.219 -0.838 2.619", "O 2.640 -0.826 -0.653", "O 3.284 1.216 1.030", "O -0.211 -3.380 -0.666", "H -0.096 -2.460 -0.293", "H -1.766 1.605 2.557", "H -3.134 -0.276 1.968", "H -3.425 1.822 0.835", "H 0.736 1.777 -2.204", "H -0.888 2.981 -1.289", "H -1.124 -0.767 -3.261", "H -2.946 -1.580 -1.926", "H -2.912 0.712 -2.636", "H 2.099 0.835 2.228", "H 1.680 -0.884 -0.360", "H 2.604 -0.560 -1.584", "H 3.118 0.491 0.372", "H 2.888 2.000 0.616", "H 0.762 -0.881 1.708", "H -1.099 -3.648 -0.389"], "saddle 1": ["O -1.512 -0.333 -1.333", "Si -1.094 -0.638 0.270", "Si -0.436 1.113 1.683", "As -3.344 -1.115 1.070", "Si 0.074 -2.626 0.679", "O 1.085 -0.194 -0.691", "O 1.081 -0.641 -2.083", "O 1.177 2.381 -1.325", "O 3.503 -0.661 0.283", "O -1.566 2.483 -1.870", "H -0.727 -0.409 -1.921", "H -1.241 2.338 1.416", "H -0.727 0.691 3.082", "H 1.002 1.496 1.633", "H -2.880 -1.380 2.500", "H -3.724 0.334 1.377", "H 0.729 -3.127 -0.563", "H 1.135 -2.400 1.698", "H -0.787 -3.733 1.186", "H 1.283 -1.591 -2.015", "H 1.181 1.422 -1.026", "H 1.496 2.888 -0.564", "H 4.043 0.086 -0.011", "H 2.591 -0.479 -0.093", "H -0.604 2.564 -1.677", "H -1.736 1.533 -1.708"], "intermediate 1": ["O 0.147 1.009 1.076", "Si 0.929 -0.310 0.330", "Si 1.564 -2.108 1.700", "As 3.335 0.801 0.923", "Si 1.714 -0.249 -1.889", "O -0.617 -0.986 -0.266", "O -1.561 -1.327 0.803", "O -2.337 -0.769 -2.383", "O -1.891 2.520 0.092", "O -3.554 0.336 -0.096", "H 0.770 1.605 1.520", "H 2.968 -2.508 1.397", "H 0.731 -3.341 1.575", "H 1.535 -1.717 3.139", "H 2.868 2.253 0.786", "H 3.127 0.807 2.440", "H 2.153 1.132 -2.241", "H 0.774 -0.684 -2.964", "H 2.914 -1.128 -1.985", "H -3.340 0.029 -1.004", "H -2.007 -0.143 -3.045", "H -1.607 -0.848 -1.721", "H -1.133 1.994 0.452", "H -2.105 3.162 0.786", "H -2.317 -0.717 0.592", "H -3.059 1.187 -0.015"], "saddle 2": ["O 1.011 -1.285 0.321", "Si 0.548 0.380 0.443", "Si 2.105 1.357 1.904", "As -1.404 -0.240 1.805", "Si -0.593 2.441 -0.318", "O 1.012 0.722 -1.223", "O 2.106 -0.232 -1.878", "O -0.913 -0.363 -3.062", "O -0.764 -3.283 -0.093", "O -2.636 -1.649 -1.265", "H 1.646 -1.389 -0.416", "H 3.360 1.793 1.220", "H 2.520 0.439 3.005", "H 1.534 2.573 2.552", "H -1.301 0.971 2.726", "H -0.662 -1.158 2.774", "H 0.284 3.554 -0.792", "H -1.626 2.245 -1.378", "H -1.338 3.010 0.851", "H 2.898 0.318 -1.742", "H -0.256 0.056 -2.470", "H -1.542 -0.803 -2.447", "H -1.061 -3.599 0.773", "H -0.105 -2.567 0.108", "H -2.012 -2.289 -0.840", "H -2.809 -1.004 -0.559"], "the products' complex": ["O -0.417 -0.419 -0.021", "Si 0.408 0.954 -0.081", "Si 0.414 1.930 -2.221", "As 2.636 0.580 0.722", "Si -0.714 2.386 2.473", "O -0.225 2.120 0.927", "O -2.789 -0.455 1.195", "O 0.597 -3.828 -1.337", "O -0.989 -1.693 -2.265", "O 0.733 -2.504 1.143", "H 1.620 -2.205 1.397", "H -0.962 2.173 -2.745", "H 1.113 1.049 -3.198", "H 1.126 3.239 -2.214", "H 3.053 -0.196 -0.523", "H 3.177 1.903 0.187", "H 0.122 3.456 3.071", "H -2.131 2.823 2.473", "H -0.580 1.154 3.290", "H -2.599 -0.666 2.120", "H 0.730 -3.460 -0.435", "H 0.021 -3.154 -1.763", "H -0.813 -1.183 -1.418", "H -1.940 -1.872 -2.259", "H 0.302 -1.694 0.735", "H -1.894 -0.440 0.751"]}, "run_times": ["search by a learned potential (OrbMol-v2) plus a model of solvation (26 atoms): 574 s on 32 vCPUs (AMD EPYC).", "convergence of saddles, with the descents to their ends, by B3LYP-D4 in C-PCM water, in PySCF, 5 runs (26 atoms): 807 to 1,161 s each on 8 vCPUs (AMD EPYC).", "relaxation of the lowest candidates by B3LYP-D4 in C-PCM water, in PySCF, 4 runs (15 to 26 atoms): 220 to 647 s each on 8 vCPUs (AMD EPYC, Intel Xeon).", "vibrations by B3LYP-D4 in C-PCM water, in PySCF, 7 runs (14 to 26 atoms): 140 to 1,098 s each on 16 vCPUs (AMD EPYC, Intel Xeon).", "def2-TZVPD single points in PySCF, in four functionals in SMD water, and in ωB97M-V also in C-PCM and a vacuum, 13 runs (3 to 26 atoms): 18 to 1,166 s each on 4 vCPUs (AMD EPYC, Intel Xeon).", "search by a learned potential (OrbMol-v2) plus a model of solvation, 3 runs (12 to 15 atoms): 17 to 329 s each on 16 vCPUs (AMD EPYC, Intel Xeon).", "relaxation of the lowest candidates by B3LYP-D4 in C-PCM water, in PySCF, 4 runs (3 to 14 atoms): 17 to 139 s each on 4 vCPUs (AMD EPYC).", "vibrations by B3LYP-D4 in C-PCM water, in PySCF, 3 runs (3 to 12 atoms): 7 to 170 s each on 4 vCPUs (AMD EPYC).", "search by a learned potential (OrbMol-v2) plus a model of solvation, 2 runs (3 to 4 atoms): 10 to 60 s each on 4 vCPUs (AMD EPYC)."]}